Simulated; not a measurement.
{"material": "amorphous Ni₅₆B₂₃Mo₂₁", "nominal_atomic_percent": {"B": 23.0, "Mo": 21.0, "Ni": 56.0}, "how_its_cells_were_made": "The learned potential PET-MAD-S 1.6 cooled 6 melts of about 100 atoms (starting temperature 2900 to 3300 K) at 79 to 91 K/ps, with its pressure corrected to DFT's, to 45% of their starting temperature, and then to 300 K in a few ps. VASP, in r²SCAN at one k-point, without spin, then relaxed each glass's atoms and volume at 0 K. So fast a quench leaves more disorder than a real glass has, and the composition may really crystallise or unmix.", "cell": "Number 3 of 6. One cell's values scatter about the glass's.", "atoms_in_the_cell": {"B": 22, "Mo": 20, "Ni": 54}, "structure": {"method": "A learned potential's quench, relaxed in r²SCAN by VASP.", "cubic_cell_side_angstrom": 10.044, "positions_angstrom": {"B": [[8.98, 8.26, 6.83], [3.98, 5.07, 8.56], [4.73, 8.06, 5.9], [1.52, 4.22, 0.08], [3.62, 8.69, 9.89], [7.12, 1.78, 3.72], [6.95, 9.88, 8.73], [1.66, 8.9, 4.96], [6.37, 6.91, 9.78], [6.82, 7.99, 2.8], [7.87, 0.95, 5.21], [4.89, 6.52, 5.03], [3.89, 6.03, 1.51], [1.62, 6.97, 7.3], [8.06, 5.96, 4.46], [0.53, 1.3, 9.77], [5.11, 2.84, 5.63], [9.66, 0.12, 0.61], [1.46, 9.2, 1.84], [6.56, 2.88, 9.56], [1.72, 1.69, 3.65], [1.35, 8.06, 8.86]], "Mo": [[4.94, 8.85, 3.78], [7.68, 9.01, 0.87], [8.4, 1.49, 9.14], [9.81, 5.3, 2.94], [5.51, 6.61, 7.4], [8.03, 1.56, 1.64], [1.58, 3.43, 5.64], [9.41, 2.09, 6.61], [7.01, 7.93, 5.34], [3.58, 1.79, 6.96], [3.43, 8.22, 7.77], [0.12, 6.87, 5.42], [9.43, 2.21, 3.87], [0.39, 4.86, 7.35], [6.18, 1.77, 7.54], [7.64, 4.1, 3.03], [10.04, 7.71, 0.77], [3.63, 2.13, 1.85], [7.79, 3.91, 7.73], [9.49, 9.41, 4.94]], "Ni": [[6.45, 5.12, 5.46], [1.74, 3.49, 3.04], [5.51, 3.05, 3.7], [2.49, 3.69, 8.18], [1.05, 8.91, 6.91], [7.5, 8.03, 8.2], [7.2, 2.84, 5.44], [8.16, 6.2, 6.72], [2.65, 7.7, 1.19], [8.01, 3.92, 0.41], [4.28, 6.68, 9.71], [9.91, 5.35, 0.16], [8.68, 7.56, 3.22], [2.47, 9.9, 3.4], [3.48, 9.7, 5.69], [5.35, 7.6, 1.53], [5.52, 8.69, 9.41], [0.15, 3.17, 9.01], [5.88, 4.85, 9.47], [7.43, 9.79, 3.5], [1.82, 5.55, 1.65], [3.94, 9.76, 1.45], [6.11, 6.24, 3.41], [5.65, 0.96, 2.5], [3.93, 4.46, 2.69], [7.95, 5.97, 9.11], [1.42, 0.89, 5.42], [9.84, 7.08, 8.21], [5.06, 4.08, 7.21], [4.09, 4.57, 5.01], [4.57, 2.77, 9.2], [9.07, 4.39, 5.33], [2.95, 5.55, 6.87], [5.6, 9.46, 7.11], [0.02, 3.31, 1.37], [5.74, 0.85, 5.07], [9.64, 9.65, 2.54], [3.48, 4.42, 0.36], [1.11, 1.2, 1.79], [2.25, 2.25, 9.98], [3.49, 2.01, 4.46], [1.98, 6.09, 9.16], [1.2, 7.72, 3.23], [1.31, 1.2, 7.9], [9.61, 9.38, 8.8], [1.91, 5.48, 4.25], [3.67, 6.8, 3.26], [5.99, 0.98, 0.1], [5.8, 3.24, 1.33], [2.8, 7.38, 5.38], [8.02, 10.01, 6.96], [3.9, 0.48, 9.0], [7.63, 6.29, 1.39], [1.79, 9.66, 9.93]]}}, "density": {"method": "The volume that VASP's r²SCAN gave after the learned potential's quench.", "known_error": "Against 31 measured amorphous metals it was 3% high on average, and its root-mean-square error in a change was 9%.", "g_per_cm3": 8.73}, "resistivity": {"method": "Calculated by the Kubo–Greenwood formula, in r²SCAN without spin, by our plane-wave PAW DFT code, at 500 eV on a shifted 3×3×3 mesh. The formula's delta function is broadened to a half-width of 0.1 eV at 1/e of its height. The conductivity is averaged over the axes. The structure is VASP's relaxed one, with no thermal motion, so the temperature enters only by the Fermi function. Spin–orbit coupling, localisation beyond the cell, and a real sample's impurities, voids and surfaces are left out.", "known_error": "It narrowly missed our bar on 93 measured amorphous metals with under 40% of Mn, Fe and Co. It was about 10% low on average, and the root-mean-square error of the logarithm was 26% (32% among films), against 53% for one constant. By a split made afterwards, the 71 that are based on transition metals give 21% against 28%, with 83% of clearly different pairs in the right order, where our bar is 85%. All ten that measure over 300 µΩ cm came out at 0.4 to 0.7 of that. Only one of the 93 held nitrogen, and none was a boride or phosphide of an early transition metal.", "cautions": ["Some of these results are doubtful; see the notes after them."], "at_300_k_microohm_cm": 148.0, "at_other_broadenings_microohm_cm": {"0.05 eV": 156.0, "0.2 eV": 141.0, "0.4 eV": 136.0}, "notes_on_the_results": {"cautions": ["In this cell, the program found no broadening at which the conductivity is level at 300 K.", "Among the checked alloys that were calculated at 100 to 200 µΩ cm, one constant did as well as this method (22%), so a small difference from another such alloy may not be real."]}}, "density_of_states": {"method": "Our sums over the same levels, in r²SCAN without spin, by our plane-wave PAW DFT code, each broadened by exp(−x²/s²) with s = 0.15 eV, and counting both spins.", "known_error": "It wasn't checked against measurements. A measured Sommerfeld coefficient is larger than the bare one, by the electrons' coupling to vibrations and spins.", "at_the_fermi_level_per_ev_and_atom": 0.72}, "run_times": ["r²SCAN ground state and Kubo–Greenwood sums in our DFT code (96 atoms): 155 s on 16 vCPUs (AMD EPYC)."]}